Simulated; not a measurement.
{"subject": "a clean grain boundary", "material": "Au (fcc)", "boundary": "Σ83 (735)[11-2] symmetric tilt boundary", "method": "Plane-wave PAW DFT in our DFT code, at 0 K, without vibrations or spin–orbit coupling. The cell is a periodic bicrystal of 54 atoms, with two equivalent boundaries about 13 Å apart. r²SCAN relaxed its atoms (to 0.01 eV/Å, from a shaken start in place of the program's test for saddles) and its third vector, with the other two held at r²SCAN's bulk lattice. The boundary's energy is the bicrystal's excess over the perfect crystal, on the same k-points in the plane. The work of separation is the energy to part one boundary into two faces in the same repeat, so it has no plastic work and no larger reconstruction. The faces are as the cut leaves them, and may keep part of the boundary. r²SCAN relaxed the faces on a coarser mesh, and their energy is on the bicrystal's. The values in PBEsol and RPBE are single points on r²SCAN's structures, scaled evenly to each method's own bulk volume. The bicrystal's mesh has 90 k-points, a Gaussian smearing of 0.15 eV is extrapolated to none, and the smooth cutoff's middle is 450 eV in r²SCAN, 450 eV in PBEsol and 450 eV in RPBE. The search for lower electronic states was on for these energies.", "search": "Potentials only proposed the structures. 1,179 trials, many with annealing, varied the grains' slide and the boundary's number of atoms, in repeats of up to 2 coincidence cells. Most ran on the learned potential NEP89, and the learned potential PET-MAD ranked the best. The first two searches, which were independent, ended on the same energy. r²SCAN relaxed 5 candidates, and this is the lowest that ended soundly, or the simplest within 0.003 J/m² plus 0.7% of it. The cut is the weakest that the potential found among 39 flat and wavy ones.", "lab_check": "This sort missed its lab check, of clean boundaries in metals. The median of three of our higher-energy boundaries stood for a polycrystal. The energies were measured hot, and ours are at 0 K. Works of separation are unchecked.", "our_tests": "These are of samples from all our crystals. Of 62 boundaries searched again, about three times as long and from other seeds, 4 fell by 3 to 5% in energy and no other by over 1%. In 30, grains 1.7 times as thick changed the energy by 1.3% on average (at most 6.5%), and the excess volume by 0.03 Å (10% of its mean). Relaxing 13 again, with no symmetry and the program's own tolerances and test for saddles, left 12 within 0.5%, while one grain of the other transformed. On six, VASP's r²SCAN was within 3% of our DFT code's in the work of separation, and in the energy within 4%, or 0.003 J/m² for a twin of 0.02.", "geometry": {"relation": "The upper grain is the lower one turned by 180° about the boundary's normal.", "disorientation_deg": 42.7, "lower_grain's_directions": {"x": "[11-2]", "y": "[-11 19 4]"}, "r²SCAN_lattice_constants_A": [4.124, 4.124, 4.124], "in_series": ["symmetric tilt about [11-2], at 143.8° (the tilt angle, which is 0° on (1-10))"]}, "boundary_energy_J_m2": {"r²SCAN": 0.378, "PBEsol": 0.514, "RPBE": 0.306}, "work_of_separation_J_m2": {"r²SCAN": 1.64, "PBEsol": 1.82, "RPBE": 0.93}, "agreement": "The methods agree on the sign of the boundary's energy, and span 55% of r²SCAN's value. The methods agree on the sign of the work of separation, and span 54% of r²SCAN's value.", "r²SCAN_plain_faces": {"about": "r²SCAN relaxed the perfect crystal's slab, 14 Å thick or more and in its smallest repeat, at the flat cut on this plane that the potential found weakest. Where the grains' planes differ, it's the mean of their two slabs. The work to those faces is the work of that cleaving less the boundary's energy.", "work_of_cleaving_the_perfect_crystal_J_m2": 2.02, "work_of_separation_to_those_faces_J_m2": 1.65}, "r²SCAN_form": {"about": "A bond joins atoms within 3.52 Å. An atom is disturbed if its nearest shells, of twelve or more atoms, lie, as a root mean square, over a tenth of the shortest bond from their places in either grain. A hole's radius is the distance from its middle to the nearest nucleus. Counts are for one boundary.", "excess_volume_A3_per_A2": 0.35, "repeat_in_coincidence_cells": 1, "repeat's_area_A2": 38.7, "the_boundary's_plane_is": "no mirror or glide plane", "disturbed_atoms_per_nm2": 31.0, "net_bonds_missing_per_nm2": 20.6, "bonds_cut_in_separation_per_nm2": 28.4, "shortest_distances_A": {"bicrystal": {"Au–Au": 2.71}, "bulk": {"Au–Au": 2.92}}, "roomiest_hole's_radius_A": {"bicrystal": 2.37, "bulk": 2.06}}, "r²SCAN_sites": {"about": "The 12 most disturbed of the boundary's unlike sites, and then the bulk's.", "columns": ["element", "height_over_the_boundary_A", "in_each_repeat", "bonds", "shortest_bond_A", "mean_bond_A", "voronoi_volume_A3", "bader_charge_e"], "rows": [["Au", -0.69, 1, 9, 2.73, 2.79, 17.6, -0.04], ["Au", 0.52, 1, 9, 2.71, 2.82, 18.5, -0.03], ["Au", -0.65, 1, 11, 2.88, 2.98, 19.8, 0.0], ["Au", 0.9, 1, 11, 2.73, 2.96, 19.1, 0.0], ["Au", 1.79, 1, 11, 2.75, 2.91, 18.3, 0.0], ["Au", 1.36, 1, 11, 2.77, 2.9, 18.3, 0.0], ["Au", -1.6, 1, 11, 2.81, 2.93, 18.8, 0.0], ["Au", -1.37, 1, 10, 2.71, 2.87, 18.5, -0.01], ["Au", 2.05, 1, 11, 2.83, 2.93, 18.9, 0.01], ["Au", -2.12, 1, 12, 2.81, 2.97, 18.4, 0.0], ["Au", -2.67, 1, 11, 2.75, 2.92, 18.7, 0.0], ["Au", 2.66, 1, 11, 2.82, 2.9, 18.4, 0.0], ["Au", "bulk", null, 12, 2.92, 2.92, 17.5, 0.0]]}, "r²SCAN_other_forms": [{"repeat_in_coincidence_cells": 2, "boundary_energy_J_m2": 0.396, "excess_volume_A3_per_A2": 0.33}, {"repeat_in_coincidence_cells": 1, "boundary_energy_J_m2": 0.399, "excess_volume_A3_per_A2": 0.39}], "r²SCAN_structure": {"about": "The relaxed bicrystal, in Cartesian Å. One boundary lies at z = 12.57, and the other at about 0.", "cell": [[5.051, 0.0, 0.0], [-0.842, 7.67, 0.0], [0.0, 0.0, 25.143]], "atoms": ["Au 0.90 4.15 0.52", "Au 3.42 3.00 0.90", "Au 0.77 1.45 1.36", "Au 3.36 0.07 1.79", "Au -0.02 6.37 2.05", "Au 2.54 5.06 2.66", "Au 0.02 3.67 3.17", "Au 2.52 2.27 3.58", "Au -0.01 0.87 4.05", "Au 1.66 7.16 4.46", "Au 4.20 5.79 4.91", "Au 1.69 4.39 5.42", "Au 4.22 3.02 5.85", "Au 1.69 1.62 6.31", "Au 4.22 0.24 6.73", "Au 0.83 6.51 7.17", "Au 3.37 5.12 7.65", "Au 0.86 3.73 8.16", "Au 3.40 2.38 8.55", "Au 0.83 0.97 9.06", "Au 2.54 7.26 9.36", "Au -0.07 5.87 9.90", "Au 2.58 4.48 10.46", "Au 0.08 3.21 10.97", "Au 2.54 1.73 11.20", "Au 1.64 6.72 11.88", "Au -0.01 0.50 11.93", "Au 3.31 3.52 13.09", "Au 0.79 4.67 13.48", "Au 3.44 6.22 13.94", "Au 0.85 7.60 14.36", "Au 4.22 1.30 14.62", "Au 1.66 2.61 15.23", "Au 4.19 4.00 15.74", "Au 1.69 5.40 16.15", "Au 4.22 6.80 16.62", "Au 2.55 0.51 17.04", "Au 0.00 1.88 17.48", "Au 2.52 3.28 17.99", "Au -0.01 4.65 18.42", "Au 2.52 6.05 18.88", "Au -0.01 7.43 19.30", "Au 3.38 1.16 19.74", "Au 0.84 2.55 20.22", "Au 3.35 3.94 20.73", "Au 0.81 5.29 21.12", "Au 3.38 6.70 21.63", "Au 1.67 0.41 21.93", "Au 4.27 1.80 22.47", "Au 1.63 3.19 23.03", "Au 4.13 4.46 23.54", "Au 1.67 5.94 23.77", "Au 2.57 0.95 24.46", "Au 4.22 7.17 24.50"]}, "run_times": ["search for the boundary's low forms, on the learned potential NEP89 (in LAMMPS) and the learned potential PET-MAD, 2 runs: 379 to 399 s each on 16 vCPUs (AMD EPYC).", "r²SCAN relaxation of the bulk, in our DFT code (1 atoms): 11 s on 16 vCPUs (AMD EPYC).", "r²SCAN relaxation of one form of the boundary, with single points of it and of the perfect crystal, in our DFT code, 5 runs (54 to 110 atoms): 380 to 569 s each on 16 vCPUs (AMD EPYC, AMD EPYC 9755, Intel Xeon).", "r²SCAN single points of the bicrystal and the perfect crystal, in our DFT code, 2 runs (54 to 58 atoms): 431 to 1,232 s each on 16 vCPUs (AMD EPYC, Intel Xeon 6975P-C).", "search for the weakest cut, on the learned potential PET-MAD (54 atoms): 69 s on 16 vCPUs (Intel Xeon).", "r²SCAN relaxation and single point of the cleaved cell, in our DFT code, 2 runs (31 to 54 atoms): 326 to 627 s each on 16 vCPUs (AMD EPYC, AMD EPYC 9755).", "PBEsol relaxation of the bulk, in our DFT code (1 atoms): 11 s on 16 vCPUs (AMD EPYC).", "PBEsol single points of the bicrystal and the perfect crystal, in our DFT code (54 atoms): 345 s on 16 vCPUs (Intel Xeon).", "PBEsol single point of the cleaved cell, in our DFT code (54 atoms): 389 s on 16 vCPUs (Intel Xeon).", "RPBE relaxation of the bulk, in our DFT code (1 atoms): 11 s on 16 vCPUs (AMD EPYC).", "RPBE single points of the bicrystal and the perfect crystal, in our DFT code (54 atoms): 654 s on 16 vCPUs (Intel Xeon Platinum 8259CL).", "RPBE single point of the cleaved cell, in our DFT code (54 atoms): 459 s on 16 vCPUs (AMD EPYC 9755).", "r²SCAN single points of the bicrystal and the perfect crystal, in our DFT code (110 atoms): 1,069 s on 32 vCPUs (AMD EPYC).", "search for the perfect crystal's weakest flat cut, on the learned potential PET-MAD (31 atoms): 26 s on 8 vCPUs (AMD EPYC)."]}